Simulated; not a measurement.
{"formula": "V6Ga2N", "space_group": "I4/mmm", "property": "magnetic ground state among collinear orders", "method": {"name": "r²SCAN", "program": "dft", "known_error": "On metals of V to Ni other than oxides and halides in our tests, it told rightly whether a magnet has a net moment or is an antiferromagnet in 82 of 96, made strong magnets' net moments 14% too large on average, and gave moments to 13 of 22 that have no magnetic order. Its competing phases and elements may have used one too. Put on one zero, their energies agreed within 0.13 meV per atom in nine of ten, but about one magnetic run in fifty ended in another state."}, "notes": ["The moments are spins alone, and a site's is that within a sphere whose radius is about 0.4 of its atom's shortest bond.", "A label such as V2 counts that element's sites, in the structure's order.", "r²SCAN can give a metal moments that are too large, or that the real one lacks, and can choose the wrong order."], "caution": "Some of these results are doubtful; see the notes after them.", "values": {"magnetic_order": "antiferromagnetic", "kind_of_order_is_decided_in_this_method": true, "net_moment_μB_per_formula_unit": 0.0, "site_moments_μB": {"V2": [0.86, -0.86]}, "list_of_orders": [{"order": "the ground state's order (spins opposed in all of the V2–V2 pairs at 2.88 Å, all at 2.93 Å, all at 3.39 Å and none at 4.07 Å)", "energy_meV_per_magnetic_atom": -11.4}, {"order": "spins opposed in all of the V1–V2 pairs at 2.53 Å, all at 2.80 Å, none of the V2–V2 pairs at 2.88 Å, none at 2.93 Å, none at 3.39 Å, none of the V1–V1 pairs at 3.85 Å and none of the V2–V2 pairs at 4.07 Å", "energy_meV_per_magnetic_atom": 0}, {"order": "spins opposed in all of the V1–V2 pairs at 2.53 Å, half at 2.80 Å, half of the V2–V2 pairs at 2.88 Å, none at 2.93 Å, half at 3.39 Å, all of the V1–V1 pairs at 3.85 Å and all of the V2–V2 pairs at 4.07 Å (0.2 to 0.6 μB on V)", "energy_meV_per_magnetic_atom": 7.1}]}, "structure": {"cell": {"a": 5.797, "c": 6.813}, "sites": [["V", "4e", 0, 0, 0.2848], ["V", "8h", 0.2485, 0.2485, 0], ["Ga", "4d", 0, 0.5, 0.25], ["N", "2a", 0, 0, 0]], "relaxed_in": "r²SCAN", "starting_structure": "a calculated one, made by putting other elements into a structure from the Materials Project or the Crystallography Open Database and relaxing it with the learned potential PET-OMat"}, "ground_state": {"method": "r²SCAN", "program": "dft", "energy_above_hull_meV_per_atom": 12}, "notes_on_the_results": {"notes": ["By their coarse meshes of k-points, the list's energies can be several meV off.", "Spins are opposed in all of the V2–V2 pairs at 2.88 Å and in all at 2.92 Å. The spins form alternating (111) layers, 1.8 Å apart. The pairs that N bridges at over 140° are V–N–V at 4.07 Å (180°), all parallel.", "This is the lowest state found from 21 collinear starts. The list's distances and energies, per magnetic atom, are from rougher runs with fewer k-points, on the structure relaxed from parallel spins. With the two compared states relaxed and with the full k-points, this state lies 13.8 meV per magnetic atom below the state that parallel spins led to. Some spins of a parallel start turned over by themselves, so there is no relaxed parallel state to compare with. The list leaves out further states, from +8.1 up. The atoms that count as magnetic here are 2/3 of the V."]}}